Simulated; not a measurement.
{"material": "amorphous La₀.₈Si₀.₂O₁.₆ on 4H-SiC", "family": "amorphous insulators on GaN and silicon carbide", "design": {"channel": "4H-SiC", "host": "La", "guest": "Si", "share": 0.2, "nitrogen": 0}, "what": "one periodic stack of amorphous La₀.₈Si₀.₂O₁.₆ and 4H-SiC(0001), with two interfaces", "formula": "La28C120H24O68Si127", "method": "Quenched from the melt with the learned potential PET-MAD, and partly relaxed in r²SCAN with the channel's inner planes held. The barriers use this stack's line-up, HSE06 edges for the channel, and dielectric-dependent PBE0 edges for the vibrating glass. The channel is two mirrored halves, whose backs are capped with hydrogen and face each other across a gap.", "check_against_measurements": {"summary": "Barriers for holes were compared with 18 photoemission values from three groups, mostly of simple oxides on GaN. A change of insulator within one group's values was 0.63 eV off, against 1.03 eV for predicting no change, but among the metal oxides alone it was hardly better than predicting no change. Barriers for electrons failed the same check (1.6 eV off, no better than no change), and oxynitrides, the interface's own dipole and the other properties are unchecked.", "properties": {"barrier for holes": {"bar": "missed, with an error in a change of 0.63 eV, where 0.5 was allowed and predicting no change gives 1.03", "least_change_taken_as_resolved": "0.65 eV"}}, "failed": {"barrier for electrons": "an error in a change of 1.63 eV, against a bar of 0.50 and 1.60 for predicting no change"}}, "known_limit": "Against 12 measured cases on GaN and SiC, ten of this method's conduction edges were within about 0.8 eV, as often high as low. MgO's was about 3 eV too low, and that of an oxide of Al and Ti 1.5 eV too high. So a change in the barrier for electrons between insulators was no better than predicting none.", "caveats": ["By our own rule, a cell is partly crystallised if its cations' strongest Bragg peak is over half a perfect crystal's. Glassy ones have 0.15 to 0.4 of it, and some lie between.", "The hybrid's gaps of these glasses can miss those of real films by about 2 eV either way. Silica's is 9.9 eV against a measured 8.9 (Afanas'ev and Stesmans, 2000), and MgO's barriers on GaN are 2.3 eV for holes and 0.1 for electrons, against a measured 1.2 and 2.8 (Supardan and colleagues, 2019)."], "quench_ps": 13.8, "partly_crystallised": false, "strongest_bragg_peak_of_the_cations": 0.421, "barriers_ev": {"electrons": 0.171, "holes": 2.531}, "r2scan_gap_at_one_k_point_ev": 1.211, "largest_force_left_ev_angstrom": 0.192, "structure_from_learned_potential": {"lattice_angstrom": [[9.228, 5.328, 0.0], [-9.228, 5.328, 0.0], [0.0, 0.0, 45.991]], "sites_fractional": [["Si", 0.9975, 0.4969, 0.5981], ["Si", 0.1635, 0.8368, 0.596], ["Si", 0.0019, 0.0014, 0.5947], ["Si", 0.1678, 0.3328, 0.5967], ["Si", 0.3318, 0.6649, 0.5963], ["Si", 0.3324, 0.1652, 0.5906], ["Si", 0.4988, 0.4969, 0.5973], ["Si", 0.6646, 0.83, 0.5981], ["Si", 0.4945, 0.9944, 0.5946], ["Si", 0.66, 0.3224, 0.5959], ["Si", 0.8318, 0.6657, 0.597], ["Si", 0.8293, 0.1619, 0.5972], ["C", 0.1638, 0.6662, 0.5834], ["C", 0.3304, 0.9976, 0.5806], ["C", 0.1661, 0.1678, 0.5807], ["C", 0.3334, 0.4987, 0.5826], ["C", 0.4993, 0.8296, 0.5823], ["C", 0.5004, 0.3333, 0.5815], ["C", 0.6648, 0.6642, 0.5832], ["C", 0.8312, 0.997, 0.5829], ["C", 0.6643, 0.1611, 0.5817], ["C", 0.8297, 0.4957, 0.5838], ["C", 0.9965, 0.8315, 0.5818], ["C", 0.9984, 0.3309, 0.5835], ["Si", 0.1658, 0.6663, 0.5419], ["Si", 0.3327, 0.9994, 0.5402], ["Si", 0.1667, 0.1672, 0.5403], ["Si", 0.3335, 0.5, 0.5416], ["Si", 0.5003, 0.8324, 0.5414], ["Si", 0.5003, 0.3338, 0.5407], ["Si", 0.6662, 0.6665, 0.5419], ["Si", 0.8322, 0.9992, 0.5417], ["Si", 0.6668, 0.1659, 0.5411], ["Si", 0.8329, 0.4993, 0.542], ["Si", 0.9989, 0.8325, 0.5411], ["Si", 0.9996, 0.3331, 0.542], ["C", 0.1667, 0.5, 0.5275], ["C", 0.3333, 0.8333, 0.5275], ["C", 0.1667, 1.0, 0.5275], ["C", 0.3333, 0.3333, 0.5275], ["C", 0.5, 0.6667, 0.5275], ["C", 0.5, 0.1667, 0.5275], ["C", 0.6667, 0.5, 0.5275], ["C", 0.8333, 0.8333, 0.5275], ["C", 0.6667, 1.0, 0.5275], ["C", 0.8333, 0.3333, 0.5275], ["C", 0.0, 0.6667, 0.5275], ["C", 0.0, 0.1667, 0.5275], ["Si", 0.1667, 0.5, 0.4864], ["Si", 0.3333, 0.8333, 0.4864], ["Si", 0.1667, 1.0, 0.4864], ["Si", 0.3333, 0.3333, 0.4864], ["Si", 0.5, 0.6667, 0.4864], ["Si", 0.5, 0.1667, 0.4864], ["Si", 0.6667, 0.5, 0.4864], ["Si", 0.8333, 0.8333, 0.4864], ["Si", 0.6667, 1.0, 0.4864], ["Si", 0.8333, 0.3333, 0.4864], ["Si", 0.0, 0.6667, 0.4864], ["Si", 0.0, 0.1667, 0.4864], ["C", 0.1667, 0.6667, 0.4726], ["C", 0.3333, 0.0, 0.4726], ["C", 0.1667, 0.1667, 0.4726], ["C", 0.3333, 0.5, 0.4726], ["C", 0.5, 0.8333, 0.4726], ["C", 0.5, 0.3333, 0.4726], ["C", 0.6667, 0.6667, 0.4726], ["C", 0.8333, 0.0, 0.4726], ["C", 0.6667, 0.1667, 0.4726], ["C", 0.8333, 0.5, 0.4726], ["C", 0.0, 0.8333, 0.4726], ["C", 0.0, 0.3333, 0.4726], ["Si", 0.1667, 0.6667, 0.4316], ["Si", 0.3333, 0.0, 0.4316], ["Si", 0.1667, 0.1667, 0.4316], ["Si", 0.3333, 0.5, 0.4316], ["Si", 0.5, 0.8333, 0.4316], ["Si", 0.5, 0.3333, 0.4316], ["Si", 0.6667, 0.6667, 0.4316], ["Si", 0.8333, 0.0, 0.4316], ["Si", 0.6667, 0.1667, 0.4316], ["Si", 0.8333, 0.5, 0.4316], ["Si", 0.0, 0.8333, 0.4316], ["Si", 0.0, 0.3333, 0.4316], ["C", 1.0, 0.5, 0.418], ["C", 0.1667, 0.8333, 0.418], ["C", 0.0, 0.0, 0.418], ["C", 0.1667, 0.3333, 0.418], ["C", 0.3333, 0.6667, 0.418], ["C", 0.3333, 0.1667, 0.418], ["C", 0.5, 0.5, 0.418], ["C", 0.6667, 0.8333, 0.418], ["C", 0.5, 1.0, 0.418], ["C", 0.6667, 0.3333, 0.418], ["C", 0.8333, 0.6667, 0.418], ["C", 0.8333, 0.1667, 0.418], ["Si", 1.0, 0.5, 0.3769], ["Si", 0.1667, 0.8333, 0.3769], ["Si", 0.0, 0.0, 0.3769], ["Si", 0.1667, 0.3333, 0.3769], ["Si", 0.3333, 0.6667, 0.3769], ["Si", 0.3333, 0.1667, 0.3769], ["Si", 0.5, 0.5, 0.3769], ["Si", 0.6667, 0.8333, 0.3769], ["Si", 0.5, 1.0, 0.3769], ["Si", 0.6667, 0.3333, 0.3769], ["Si", 0.8333, 0.6667, 0.3769], ["Si", 0.8333, 0.1667, 0.3769], ["C", 0.1667, 0.6667, 0.3632], ["C", 0.3333, 0.0, 0.3632], ["C", 0.1667, 0.1667, 0.3632], ["C", 0.3333, 0.5, 0.3632], ["C", 0.5, 0.8333, 0.3632], ["C", 0.5, 0.3333, 0.3632], ["C", 0.6667, 0.6667, 0.3632], ["C", 0.8333, 0.0, 0.3632], ["C", 0.6667, 0.1667, 0.3632], ["C", 0.8333, 0.5, 0.3632], ["C", 0.0, 0.8333, 0.3632], ["C", 0.0, 0.3333, 0.3632], ["H", 0.1667, 0.6667, 0.3399], ["H", 0.3333, 0.0, 0.3399], ["H", 0.1667, 0.1667, 0.3399], ["H", 0.3333, 0.5, 0.3399], ["H", 0.5, 0.8333, 0.3399], ["H", 0.5, 0.3333, 0.3399], ["H", 0.6667, 0.6667, 0.3399], ["H", 0.8333, 0.0, 0.3399], ["H", 0.6667, 0.1667, 0.3399], ["H", 0.8333, 0.5, 0.3399], ["H", 0.0, 0.8333, 0.3399], ["H", 0.0, 0.3333, 0.3399], ["Si", 0.9961, 0.5009, 0.9986], ["Si", 0.1705, 0.8333, 0.9998], ["Si", 0.0014, 0.9955, 0.9994], ["Si", 0.1661, 0.3284, 0.9994], ["Si", 0.3365, 0.6699, 0.9994], ["Si", 0.3282, 0.1583, 0.0013], ["Si", 0.4976, 0.5017, 0.0002], ["Si", 0.6693, 0.8396, 0.9988], ["Si", 0.5053, 0.0073, 0.001], ["Si", 0.6597, 0.3344, 0.9995], ["Si", 0.8257, 0.6644, 0.9996], ["Si", 0.8342, 0.1718, 0.9998], ["C", 0.1665, 0.6649, 0.0127], ["C", 0.3343, 0.9974, 0.0147], ["C", 0.1642, 0.1633, 0.0139], ["C", 0.3309, 0.4999, 0.0129], ["C", 0.502, 0.8363, 0.0131], ["C", 0.4945, 0.3326, 0.0136], ["C", 0.6637, 0.6694, 0.0134], ["C", 0.836, 0.0033, 0.0127], ["C", 0.6696, 0.173, 0.0141], ["C", 0.8298, 0.4996, 0.0128], ["C", 0.999, 0.8288, 0.0129], ["C", 0.002, 0.3364, 0.0126], ["Si", 0.1665, 0.6661, 0.0543], ["Si", 0.3333, 0.9993, 0.0552], ["Si", 0.1659, 0.1661, 0.0548], ["Si", 0.3327, 0.5, 0.0545], ["Si", 0.5004, 0.8336, 0.0545], ["Si", 0.4991, 0.3333, 0.0547], ["Si", 0.6662, 0.6674, 0.0546], ["Si", 0.8338, 0.0006, 0.0543], ["Si", 0.6674, 0.1681, 0.0549], ["Si", 0.8329, 0.4999, 0.0543], ["Si", 0.9998, 0.8324, 0.0544], ["Si", 0.0004, 0.3341, 0.0543], ["C", 0.1667, 0.5, 0.0683], ["C", 0.3333, 0.8333, 0.0683], ["C", 0.1667, 1.0, 0.0683], ["C", 0.3333, 0.3333, 0.0683], ["C", 0.5, 0.6667, 0.0683], ["C", 0.5, 0.1667, 0.0683], ["C", 0.6667, 0.5, 0.0683], ["C", 0.8333, 0.8333, 0.0683], ["C", 0.6667, 1.0, 0.0683], ["C", 0.8333, 0.3333, 0.0683], ["C", 0.0, 0.6667, 0.0683], ["C", 0.0, 0.1667, 0.0683], ["Si", 0.1667, 0.5, 0.1095], ["Si", 0.3333, 0.8333, 0.1095], ["Si", 0.1667, 1.0, 0.1095], ["Si", 0.3333, 0.3333, 0.1095], ["Si", 0.5, 0.6667, 0.1095], ["Si", 0.5, 0.1667, 0.1095], ["Si", 0.6667, 0.5, 0.1095], ["Si", 0.8333, 0.8333, 0.1095], ["Si", 0.6667, 1.0, 0.1095], ["Si", 0.8333, 0.3333, 0.1095], ["Si", 0.0, 0.6667, 0.1095], ["Si", 0.0, 0.1667, 0.1095], ["C", 0.1667, 0.6667, 0.1232], ["C", 0.3333, 0.0, 0.1232], ["C", 0.1667, 0.1667, 0.1232], ["C", 0.3333, 0.5, 0.1232], ["C", 0.5, 0.8333, 0.1232], ["C", 0.5, 0.3333, 0.1232], ["C", 0.6667, 0.6667, 0.1232], ["C", 0.8333, 0.0, 0.1232], ["C", 0.6667, 0.1667, 0.1232], ["C", 0.8333, 0.5, 0.1232], ["C", 0.0, 0.8333, 0.1232], ["C", 0.0, 0.3333, 0.1232], ["Si", 0.1667, 0.6667, 0.1643], ["Si", 0.3333, 0.0, 0.1643], ["Si", 0.1667, 0.1667, 0.1643], ["Si", 0.3333, 0.5, 0.1643], ["Si", 0.5, 0.8333, 0.1643], ["Si", 0.5, 0.3333, 0.1643], ["Si", 0.6667, 0.6667, 0.1643], ["Si", 0.8333, 0.0, 0.1643], ["Si", 0.6667, 0.1667, 0.1643], ["Si", 0.8333, 0.5, 0.1643], ["Si", 0.0, 0.8333, 0.1643], ["Si", 0.0, 0.3333, 0.1643], ["C", 1.0, 0.5, 0.1778], ["C", 0.1667, 0.8333, 0.1778], ["C", 0.0, 0.0, 0.1778], ["C", 0.1667, 0.3333, 0.1778], ["C", 0.3333, 0.6667, 0.1778], ["C", 0.3333, 0.1667, 0.1778], ["C", 0.5, 0.5, 0.1778], ["C", 0.6667, 0.8333, 0.1778], ["C", 0.5, 1.0, 0.1778], ["C", 0.6667, 0.3333, 0.1778], ["C", 0.8333, 0.6667, 0.1778], ["C", 0.8333, 0.1667, 0.1778], ["Si", 1.0, 0.5, 0.219], ["Si", 0.1667, 0.8333, 0.219], ["Si", 0.0, 0.0, 0.219], ["Si", 0.1667, 0.3333, 0.219], ["Si", 0.3333, 0.6667, 0.219], ["Si", 0.3333, 0.1667, 0.219], ["Si", 0.5, 0.5, 0.219], ["Si", 0.6667, 0.8333, 0.219], ["Si", 0.5, 1.0, 0.219], ["Si", 0.6667, 0.3333, 0.219], ["Si", 0.8333, 0.6667, 0.219], ["Si", 0.8333, 0.1667, 0.219], ["C", 0.1667, 0.6667, 0.2327], ["C", 0.3333, 0.0, 0.2327], ["C", 0.1667, 0.1667, 0.2327], ["C", 0.3333, 0.5, 0.2327], ["C", 0.5, 0.8333, 0.2327], ["C", 0.5, 0.3333, 0.2327], ["C", 0.6667, 0.6667, 0.2327], ["C", 0.8333, 0.0, 0.2327], ["C", 0.6667, 0.1667, 0.2327], ["C", 0.8333, 0.5, 0.2327], ["C", 0.0, 0.8333, 0.2327], ["C", 0.0, 0.3333, 0.2327], ["H", 0.1667, 0.6667, 0.256], ["H", 0.3333, 0.0, 0.256], ["H", 0.1667, 0.1667, 0.256], ["H", 0.3333, 0.5, 0.256], ["H", 0.5, 0.8333, 0.256], ["H", 0.5, 0.3333, 0.256], ["H", 0.6667, 0.6667, 0.256], ["H", 0.8333, 0.0, 0.256], ["H", 0.6667, 0.1667, 0.256], ["H", 0.8333, 0.5, 0.256], ["H", 0.0, 0.8333, 0.256], ["H", 0.0, 0.3333, 0.256], ["O", 0.848, 0.5104, 0.8977], ["O", 0.8036, 0.6566, 0.964], ["O", 0.4939, 0.5059, 0.9641], ["La", 0.4701, 0.6528, 0.6696], ["Si", 0.2917, 0.6701, 0.7969], ["Si", 0.1206, 0.29, 0.8796], ["O", 0.6783, 0.8523, 0.9627], ["O", 0.3306, 0.6619, 0.6317], ["O", 0.9318, 0.734, 0.7539], ["O", 0.2059, 0.5066, 0.6873], ["O", 0.0545, 0.8259, 0.8501], ["O", 0.8605, 0.4188, 0.8365], ["O", 0.2523, 0.5051, 0.7896], ["O", 0.1754, 0.3246, 0.6318], ["O", 0.9987, 0.2934, 0.9013], ["O", 0.8993, 0.1713, 0.7216], ["La", 0.2902, 0.0717, 0.8638], ["O", 0.9883, 0.5033, 0.9622], ["La", 0.7447, 0.2835, 0.9284], ["O", 0.5811, 0.1959, 0.7825], ["O", 0.1833, 0.8318, 0.964], ["O", 0.6672, 0.0409, 0.9077], ["O", 0.4064, 0.2952, 0.8417], ["O", 0.6404, 0.6113, 0.8682], ["La", 0.1657, 0.4914, 0.934], ["O", 0.4687, 0.4199, 0.6893], ["O", 0.6343, 0.2951, 0.6308], ["O", 0.7748, 0.3161, 0.6892], ["O", 0.8379, 0.184, 0.9639], ["O", 0.7259, 0.9156, 0.6961], ["O", 0.0773, 0.8986, 0.7061], ["O", 0.1437, 0.3946, 0.8514], ["La", 0.4086, 0.2537, 0.788], ["O", 0.9984, 0.4951, 0.6339], ["O", 0.4001, 0.822, 0.6877], ["Si", 0.9848, 0.7358, 0.7204], ["O", 0.1, 0.6781, 0.7175], ["La", 0.9929, 0.3452, 0.8063], ["O", 0.2381, 0.0277, 0.7601], ["O", 0.6811, 0.9404, 0.8541], ["O", 0.3007, 0.7625, 0.7679], ["Si", 0.754, 0.0144, 0.7247], ["La", 0.3516, 0.9449, 0.7255], ["Si", 0.459, 0.4382, 0.7241], ["La", 0.6793, 0.6641, 0.767], ["O", 0.5604, 0.5194, 0.8034], ["Si", 0.8697, 0.0115, 0.7864], ["O", 0.0759, 0.1219, 0.8727], ["O", 0.1702, 0.3184, 0.9634], ["O", 0.6391, 0.3356, 0.9639], ["La", 0.1997, 0.5304, 0.7365], ["O", 0.9721, 0.4175, 0.7608], ["O", 0.3147, 0.1329, 0.9662], ["O", 0.6644, 0.8244, 0.6339], ["La", 0.9056, 0.061, 0.9322], ["O", 0.493, 0.7692, 0.8966], ["O", 0.459, 0.9701, 0.8674], ["O", 0.164, 0.8572, 0.6308], ["O", 0.4154, 0.1123, 0.6888], ["La", 0.0526, 0.5995, 0.864], ["O", 0.7917, 0.939, 0.7535], ["La", 0.7057, 0.4663, 0.6654], ["O", 0.8348, 0.6716, 0.6328], ["Si", 0.579, 0.9307, 0.8811], ["La", 0.1085, 0.8468, 0.7958], ["O", 0.2754, 0.3752, 0.8976], ["O", 0.8514, 0.8682, 0.8029], ["La", 0.4256, 0.5345, 0.8425], ["La", 0.6027, 0.0702, 0.6673], ["O", 0.4718, 0.9823, 0.629], ["La", 0.1739, 0.7041, 0.6631], ["O", 0.8453, 0.6566, 0.699], ["La", 0.6199, 0.683, 0.9286], ["La", 1.0, 0.3006, 0.6676], ["La", 0.0969, 0.1043, 0.732], ["La", 0.7467, 0.304, 0.7403], ["O", 0.3466, 0.6776, 0.9629], ["O", 0.0371, 0.1339, 0.7828], ["O", 0.1565, 0.6583, 0.8158], ["La", 0.3869, 0.8803, 0.9327], ["O", 0.0952, 0.147, 0.6829], ["O", 0.0052, 0.9817, 0.964], ["O", 0.498, 0.4832, 0.6327], ["O", 0.445, 0.7477, 0.8141], ["O", 0.7876, 0.0918, 0.7988], ["La", 0.6618, 0.4068, 0.8612], ["La", 0.5467, 0.0062, 0.8154], ["O", 0.8483, 0.8364, 0.9089], ["O", 0.8196, 0.1559, 0.6326], ["La", 0.9855, 0.7311, 0.933], ["O", 0.1695, 0.6922, 0.9083], ["O", 0.4893, 0.6036, 0.7294], ["La", 0.848, 0.8508, 0.8585], ["O", 0.3237, 0.024, 0.8177], ["O", 0.3018, 0.3304, 0.7386], ["O", 0.0243, 0.0195, 0.6294], ["La", 0.2969, 0.2026, 0.6571], ["O", 0.5184, 0.243, 0.8989], ["La", 0.8921, 0.8795, 0.6651], ["O", 0.6193, 0.0412, 0.7305], ["O", 0.5823, 0.4221, 0.7427], ["O", 0.5213, 0.0272, 0.966], ["La", 0.397, 0.3008, 0.9355]]}, "structure_after_r2scan": {"lattice_angstrom": [[9.228, 5.328, 0.0], [-9.228, 5.328, 0.0], [0.0, 0.0, 45.991]], "sites_fractional": [["Si", 0.9998, 0.4977, 0.5983], ["Si", 0.161, 0.8334, 0.5978], ["Si", 0.9962, 0.0009, 0.5954], ["Si", 0.1707, 0.3358, 0.5954], ["Si", 0.3349, 0.6645, 0.5959], ["Si", 0.3292, 0.165, 0.5854], ["Si", 0.497, 0.4966, 0.5959], ["Si", 0.6639, 0.8317, 0.5982], ["Si", 0.4965, 0.9978, 0.5961], ["Si", 0.6593, 0.3236, 0.5954], ["Si", 0.8291, 0.6636, 0.5978], ["Si", 0.8329, 0.1654, 0.5966], ["C", 0.1655, 0.6672, 0.584], ["C", 0.3289, 0.9967, 0.582], ["C", 0.1631, 0.1657, 0.5807], ["C", 0.3341, 0.5, 0.5812], ["C", 0.499, 0.8329, 0.5826], ["C", 0.4981, 0.3315, 0.5808], ["C", 0.6647, 0.6652, 0.5833], ["C", 0.8295, 0.9979, 0.5825], ["C", 0.6646, 0.1625, 0.582], ["C", 0.8301, 0.496, 0.5841], ["C", 0.996, 0.8316, 0.5831], ["C", 0.0005, 0.3332, 0.583], ["Si", 0.1658, 0.6663, 0.5421], ["Si", 0.3324, 0.9982, 0.5401], ["Si", 0.1652, 0.1665, 0.5396], ["Si", 0.3337, 0.5009, 0.541], ["Si", 0.5009, 0.8334, 0.5417], ["Si", 0.5006, 0.3341, 0.5397], ["Si", 0.6665, 0.6673, 0.542], ["Si", 0.8316, 0.9987, 0.5416], ["Si", 0.6671, 0.1656, 0.5413], ["Si", 0.8333, 0.4992, 0.5421], ["Si", 0.9984, 0.8321, 0.5418], ["Si", 0.0001, 0.334, 0.5418], ["C", 0.1667, 0.5, 0.5275], ["C", 0.3333, 0.8333, 0.5275], ["C", 0.1667, 1.0, 0.5275], ["C", 0.3333, 0.3333, 0.5275], ["C", 0.5, 0.6667, 0.5275], ["C", 0.5, 0.1667, 0.5275], ["C", 0.6667, 0.5, 0.5275], ["C", 0.8333, 0.8333, 0.5275], ["C", 0.6667, 1.0, 0.5275], ["C", 0.8333, 0.3333, 0.5275], ["C", 0.0, 0.6667, 0.5275], ["C", 0.0, 0.1667, 0.5275], ["Si", 0.1667, 0.5, 0.4864], ["Si", 0.3333, 0.8333, 0.4864], ["Si", 0.1667, 1.0, 0.4864], ["Si", 0.3333, 0.3333, 0.4864], ["Si", 0.5, 0.6667, 0.4864], ["Si", 0.5, 0.1667, 0.4864], ["Si", 0.6667, 0.5, 0.4864], ["Si", 0.8333, 0.8333, 0.4864], ["Si", 0.6667, 1.0, 0.4864], ["Si", 0.8333, 0.3333, 0.4864], ["Si", 0.0, 0.6667, 0.4864], ["Si", 0.0, 0.1667, 0.4864], ["C", 0.1667, 0.6667, 0.4726], ["C", 0.3333, 0.0, 0.4726], ["C", 0.1667, 0.1667, 0.4726], ["C", 0.3333, 0.5, 0.4726], ["C", 0.5, 0.8333, 0.4726], ["C", 0.5, 0.3333, 0.4726], ["C", 0.6667, 0.6667, 0.4726], ["C", 0.8333, 0.0, 0.4726], ["C", 0.6667, 0.1667, 0.4726], ["C", 0.8333, 0.5, 0.4726], ["C", 0.0, 0.8333, 0.4726], ["C", 0.0, 0.3333, 0.4726], ["Si", 0.1667, 0.6667, 0.4316], ["Si", 0.3333, 0.0, 0.4316], ["Si", 0.1667, 0.1667, 0.4316], ["Si", 0.3333, 0.5, 0.4316], ["Si", 0.5, 0.8333, 0.4316], ["Si", 0.5, 0.3333, 0.4316], ["Si", 0.6667, 0.6667, 0.4316], ["Si", 0.8333, 0.0, 0.4316], ["Si", 0.6667, 0.1667, 0.4316], ["Si", 0.8333, 0.5, 0.4316], ["Si", 0.0, 0.8333, 0.4316], ["Si", 0.0, 0.3333, 0.4316], ["C", 1.0, 0.5, 0.418], ["C", 0.1667, 0.8333, 0.418], ["C", 0.0, 0.0, 0.418], ["C", 0.1667, 0.3333, 0.418], ["C", 0.3333, 0.6667, 0.418], ["C", 0.3333, 0.1667, 0.418], ["C", 0.5, 0.5, 0.418], ["C", 0.6667, 0.8333, 0.418], ["C", 0.5, 1.0, 0.418], ["C", 0.6667, 0.3333, 0.418], ["C", 0.8333, 0.6667, 0.418], ["C", 0.8333, 0.1667, 0.418], ["Si", 1.0, 0.5, 0.3769], ["Si", 0.1667, 0.8333, 0.3769], ["Si", 0.0, 0.0, 0.3769], ["Si", 0.1667, 0.3333, 0.3769], ["Si", 0.3333, 0.6667, 0.3769], ["Si", 0.3333, 0.1667, 0.3769], ["Si", 0.5, 0.5, 0.3769], ["Si", 0.6667, 0.8333, 0.3769], ["Si", 0.5, 1.0, 0.3769], ["Si", 0.6667, 0.3333, 0.3769], ["Si", 0.8333, 0.6667, 0.3769], ["Si", 0.8333, 0.1667, 0.3769], ["C", 0.1667, 0.6667, 0.3632], ["C", 0.3333, 0.0, 0.3632], ["C", 0.1667, 0.1667, 0.3632], ["C", 0.3333, 0.5, 0.3632], ["C", 0.5, 0.8333, 0.3632], ["C", 0.5, 0.3333, 0.3632], ["C", 0.6667, 0.6667, 0.3632], ["C", 0.8333, 0.0, 0.3632], ["C", 0.6667, 0.1667, 0.3632], ["C", 0.8333, 0.5, 0.3632], ["C", 0.0, 0.8333, 0.3632], ["C", 0.0, 0.3333, 0.3632], ["H", 0.1667, 0.6667, 0.3399], ["H", 0.3333, 0.0, 0.3399], ["H", 0.1667, 0.1667, 0.3399], ["H", 0.3333, 0.5, 0.3399], ["H", 0.5, 0.8333, 0.3399], ["H", 0.5, 0.3333, 0.3399], ["H", 0.6667, 0.6667, 0.3399], ["H", 0.8333, 0.0, 0.3399], ["H", 0.6667, 0.1667, 0.3399], ["H", 0.8333, 0.5, 0.3399], ["H", 0.0, 0.8333, 0.3399], ["H", 0.0, 0.3333, 0.3399], ["Si", 0.9988, 0.5015, 0.9993], ["Si", 0.1754, 0.8359, 0.0001], ["Si", 0.0025, 0.9956, 0.0], ["Si", 0.1666, 0.3283, 0.9996], ["Si", 0.3391, 0.6715, 0.0006], ["Si", 0.3298, 0.1612, 0.0013], ["Si", 0.4993, 0.5015, 0.9996], ["Si", 0.669, 0.8388, 0.9987], ["Si", 0.5066, 0.0098, 0.0016], ["Si", 0.6621, 0.3353, 0.0002], ["Si", 0.8298, 0.6657, 0.9995], ["Si", 0.8369, 0.1704, 0.9999], ["C", 0.1684, 0.666, 0.0132], ["C", 0.3364, 0.0008, 0.0151], ["C", 0.1652, 0.1641, 0.0143], ["C", 0.3329, 0.5001, 0.0129], ["C", 0.5038, 0.8385, 0.0136], ["C", 0.4965, 0.3337, 0.0137], ["C", 0.6658, 0.6693, 0.0129], ["C", 0.8361, 0.0018, 0.0129], ["C", 0.6725, 0.1737, 0.0143], ["C", 0.8322, 0.5007, 0.0131], ["C", 0.002, 0.8297, 0.0131], ["C", 0.0031, 0.3363, 0.013], ["Si", 0.1667, 0.6662, 0.0545], ["Si", 0.3335, 0.9998, 0.0553], ["Si", 0.166, 0.1661, 0.0549], ["Si", 0.333, 0.4997, 0.0544], ["Si", 0.5009, 0.8342, 0.0547], ["Si", 0.4992, 0.3334, 0.0547], ["Si", 0.6664, 0.6673, 0.0543], ["Si", 0.8336, 0.0002, 0.0543], ["Si", 0.6681, 0.1683, 0.0549], ["Si", 0.8332, 0.5, 0.0544], ["Si", 0.0004, 0.8323, 0.0544], ["Si", 0.0006, 0.334, 0.0544], ["C", 0.1667, 0.5, 0.0683], ["C", 0.3333, 0.8333, 0.0683], ["C", 0.1667, 1.0, 0.0683], ["C", 0.3333, 0.3333, 0.0683], ["C", 0.5, 0.6667, 0.0683], ["C", 0.5, 0.1667, 0.0683], ["C", 0.6667, 0.5, 0.0683], ["C", 0.8333, 0.8333, 0.0683], ["C", 0.6667, 1.0, 0.0683], ["C", 0.8333, 0.3333, 0.0683], ["C", 0.0, 0.6667, 0.0683], ["C", 0.0, 0.1667, 0.0683], ["Si", 0.1667, 0.5, 0.1095], ["Si", 0.3333, 0.8333, 0.1095], ["Si", 0.1667, 1.0, 0.1095], ["Si", 0.3333, 0.3333, 0.1095], ["Si", 0.5, 0.6667, 0.1095], ["Si", 0.5, 0.1667, 0.1095], ["Si", 0.6667, 0.5, 0.1095], ["Si", 0.8333, 0.8333, 0.1095], ["Si", 0.6667, 1.0, 0.1095], ["Si", 0.8333, 0.3333, 0.1095], ["Si", 0.0, 0.6667, 0.1095], ["Si", 0.0, 0.1667, 0.1095], ["C", 0.1667, 0.6667, 0.1232], ["C", 0.3333, 0.0, 0.1232], ["C", 0.1667, 0.1667, 0.1232], ["C", 0.3333, 0.5, 0.1232], ["C", 0.5, 0.8333, 0.1232], ["C", 0.5, 0.3333, 0.1232], ["C", 0.6667, 0.6667, 0.1232], ["C", 0.8333, 0.0, 0.1232], ["C", 0.6667, 0.1667, 0.1232], ["C", 0.8333, 0.5, 0.1232], ["C", 0.0, 0.8333, 0.1232], ["C", 0.0, 0.3333, 0.1232], ["Si", 0.1667, 0.6667, 0.1643], ["Si", 0.3333, 0.0, 0.1643], ["Si", 0.1667, 0.1667, 0.1643], ["Si", 0.3333, 0.5, 0.1643], ["Si", 0.5, 0.8333, 0.1643], ["Si", 0.5, 0.3333, 0.1643], ["Si", 0.6667, 0.6667, 0.1643], ["Si", 0.8333, 0.0, 0.1643], ["Si", 0.6667, 0.1667, 0.1643], ["Si", 0.8333, 0.5, 0.1643], ["Si", 0.0, 0.8333, 0.1643], ["Si", 0.0, 0.3333, 0.1643], ["C", 1.0, 0.5, 0.1778], ["C", 0.1667, 0.8333, 0.1778], ["C", 0.0, 0.0, 0.1778], ["C", 0.1667, 0.3333, 0.1778], ["C", 0.3333, 0.6667, 0.1778], ["C", 0.3333, 0.1667, 0.1778], ["C", 0.5, 0.5, 0.1778], ["C", 0.6667, 0.8333, 0.1778], ["C", 0.5, 1.0, 0.1778], ["C", 0.6667, 0.3333, 0.1778], ["C", 0.8333, 0.6667, 0.1778], ["C", 0.8333, 0.1667, 0.1778], ["Si", 1.0, 0.5, 0.219], ["Si", 0.1667, 0.8333, 0.219], ["Si", 0.0, 0.0, 0.219], ["Si", 0.1667, 0.3333, 0.219], ["Si", 0.3333, 0.6667, 0.219], ["Si", 0.3333, 0.1667, 0.219], ["Si", 0.5, 0.5, 0.219], ["Si", 0.6667, 0.8333, 0.219], ["Si", 0.5, 1.0, 0.219], ["Si", 0.6667, 0.3333, 0.219], ["Si", 0.8333, 0.6667, 0.219], ["Si", 0.8333, 0.1667, 0.219], ["C", 0.1667, 0.6667, 0.2327], ["C", 0.3333, 0.0, 0.2327], ["C", 0.1667, 0.1667, 0.2327], ["C", 0.3333, 0.5, 0.2327], ["C", 0.5, 0.8333, 0.2327], ["C", 0.5, 0.3333, 0.2327], ["C", 0.6667, 0.6667, 0.2327], ["C", 0.8333, 0.0, 0.2327], ["C", 0.6667, 0.1667, 0.2327], ["C", 0.8333, 0.5, 0.2327], ["C", 0.0, 0.8333, 0.2327], ["C", 0.0, 0.3333, 0.2327], ["H", 0.1667, 0.6667, 0.256], ["H", 0.3333, 0.0, 0.256], ["H", 0.1667, 0.1667, 0.256], ["H", 0.3333, 0.5, 0.256], ["H", 0.5, 0.8333, 0.256], ["H", 0.5, 0.3333, 0.256], ["H", 0.6667, 0.6667, 0.256], ["H", 0.8333, 0.0, 0.256], ["H", 0.6667, 0.1667, 0.256], ["H", 0.8333, 0.5, 0.256], ["H", 0.0, 0.8333, 0.256], ["H", 0.0, 0.3333, 0.256], ["O", 0.8891, 0.5261, 0.8979], ["O", 0.816, 0.6603, 0.9636], ["O", 0.4961, 0.5043, 0.9634], ["La", 0.4957, 0.6198, 0.6668], ["Si", 0.3336, 0.6692, 0.7991], ["Si", 0.19, 0.3174, 0.8835], ["O", 0.6701, 0.8468, 0.9626], ["O", 0.3434, 0.6569, 0.6311], ["O", 0.9925, 0.7298, 0.7537], ["O", 0.2355, 0.4839, 0.6875], ["O", 0.0985, 0.8399, 0.8498], ["O", 0.9104, 0.4234, 0.8385], ["O", 0.296, 0.5033, 0.7923], ["O", 0.1892, 0.3313, 0.6298], ["O", 0.0528, 0.3156, 0.9003], ["O", 0.9785, 0.1743, 0.7246], ["La", 0.3428, 0.0742, 0.8632], ["O", 0.9938, 0.5043, 0.9628], ["La", 0.7706, 0.3009, 0.9316], ["O", 0.6498, 0.1947, 0.7827], ["O", 0.1977, 0.8375, 0.9647], ["O", 0.7256, 0.0796, 0.9075], ["O", 0.4598, 0.292, 0.8403], ["O", 0.6787, 0.6042, 0.865], ["La", 0.1833, 0.5022, 0.9358], ["O", 0.5313, 0.4027, 0.6869], ["O", 0.6272, 0.2995, 0.6302], ["O", 0.8304, 0.286, 0.6887], ["O", 0.8462, 0.1799, 0.9641], ["O", 0.8213, 0.9369, 0.6935], ["O", 0.1402, 0.8814, 0.7054], ["O", 0.1947, 0.3661, 0.8498], ["La", 0.4716, 0.2486, 0.7862], ["O", 0.0028, 0.4999, 0.6343], ["O", 0.4445, 0.802, 0.6869], ["Si", 0.052, 0.723, 0.7216], ["O", 0.1739, 0.6743, 0.7214], ["La", 0.0338, 0.3484, 0.8086], ["O", 0.3107, 0.0255, 0.7579], ["O", 0.7496, 0.9718, 0.8553], ["O", 0.3741, 0.7675, 0.77], ["Si", 0.8311, 0.0167, 0.724], ["La", 0.4173, 0.9267, 0.7276], ["Si", 0.5207, 0.4262, 0.7215], ["La", 0.7352, 0.6534, 0.7639], ["O", 0.5989, 0.5099, 0.7988], ["Si", 0.9258, 0.9932, 0.7857], ["O", 0.1847, 0.163, 0.8897], ["O", 0.1657, 0.3158, 0.9636], ["O", 0.6452, 0.339, 0.9646], ["La", 0.2475, 0.5063, 0.7373], ["O", 0.0246, 0.4109, 0.7616], ["O", 0.3164, 0.1418, 0.9663], ["O", 0.6581, 0.8295, 0.6339], ["La", 0.9449, 0.0824, 0.9307], ["O", 0.5545, 0.8069, 0.8973], ["O", 0.5293, 0.0056, 0.8652], ["O", 0.1614, 0.8477, 0.6335], ["O", 0.4814, 0.1013, 0.6907], ["La", 0.0947, 0.6192, 0.8644], ["O", 0.8552, 0.9291, 0.752], ["La", 0.7873, 0.4473, 0.6638], ["O", 0.832, 0.6635, 0.6336], ["Si", 0.6431, 0.9657, 0.8813], ["La", 0.1595, 0.8621, 0.7957], ["O", 0.3388, 0.4461, 0.8995], ["O", 0.8746, 0.8409, 0.8028], ["La", 0.4612, 0.5181, 0.8385], ["La", 0.643, 0.027, 0.6658], ["O", 0.4767, 0.9991, 0.631], ["La", 0.2094, 0.6889, 0.665], ["O", 0.9227, 0.631, 0.6985], ["La", 0.6442, 0.6865, 0.9289], ["La", 0.0409, 0.2574, 0.6673], ["La", 0.1654, 0.0921, 0.7305], ["La", 0.8046, 0.2925, 0.7392], ["O", 0.3543, 0.6826, 0.9644], ["O", 0.1002, 0.0793, 0.784], ["O", 0.1892, 0.657, 0.8144], ["La", 0.4259, 0.8831, 0.9331], ["O", 0.1729, 0.1305, 0.6808], ["O", 0.0048, 0.9794, 0.9648], ["O", 0.4952, 0.4749, 0.6306], ["O", 0.4722, 0.7414, 0.821], ["O", 0.8595, 0.0899, 0.7974], ["La", 0.7049, 0.4001, 0.862], ["La", 0.6021, 0.0001, 0.814], ["O", 0.8782, 0.8487, 0.9081], ["O", 0.8324, 0.1674, 0.6319], ["La", 0.0091, 0.7432, 0.9337], ["O", 0.2056, 0.717, 0.9084], ["O", 0.55, 0.5921, 0.7256], ["La", 0.8696, 0.834, 0.8576], ["O", 0.3802, 0.022, 0.8164], ["O", 0.3641, 0.3238, 0.7374], ["O", 0.0079, 0.0238, 0.6301], ["La", 0.3869, 0.1829, 0.6574], ["O", 0.5517, 0.2503, 0.9005], ["La", 0.9715, 0.8675, 0.6647], ["O", 0.6877, 0.0296, 0.7295], ["O", 0.6435, 0.4103, 0.7404], ["O", 0.5248, 0.0365, 0.9667], ["La", 0.4112, 0.299, 0.9337]]}, "definitions": "The barrier for holes is the channel's valence edge less the insulator's, and that for electrons is the insulator's conduction edge less the channel's. By our own rule, the glass's valence edge passes over one filled level for every 20 anions, which in oxides usually puts it 0.2 to 0.7 eV under the highest, and with nitrogen can put it further. Its conduction edge passes over up to as many empty levels that are spread over fewer than ten atoms.", "run_times": ["r²SCAN and HSE06 on the channel's crystal (8 atoms): 8 s on 16 vCPUs (Intel Xeon).", "melt, quench and vibrations of the glass with PET-MAD, 6 runs (91 atoms): 763 to 1,144 s each on 4 vCPUs (Intel Xeon).", "r²SCAN relaxation of the glass in the DFT code, 6 runs (91 atoms): 180 to 575 s each on 16 vCPUs (AMD EPYC, Intel Xeon).", "levels of the glass in the DFT code, once with HSE06 and twice with dielectric-dependent PBE0, 6 runs (91 atoms): 192 to 446 s each on 16 vCPUs (AMD EPYC, Intel Xeon).", "melt and quench of the insulator on the channel with PET-MAD, 10 runs (271 atoms): 751 to 9,684 s each on 16 vCPUs (AMD EPYC, Intel Xeon).", "r²SCAN relaxation of the stack in the DFT code, 10 runs (367 atoms): 260 to 487 s each on 16 vCPUs (AMD EPYC)."]}